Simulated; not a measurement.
{"material": "amorphous Hf₀.₆Si₀.₄O₂ on GaN", "family": "amorphous insulators on GaN and silicon carbide", "design": {"channel": "GaN", "host": "Hf", "guest": "Si", "share": 0.4, "nitrogen": 0}, "what": "one cell of amorphous Hf₀.₆Si₀.₄O₂", "formula": "Hf21O70Si14", "method": "Quenched from the melt with the learned potential PET-MAD, which also gave the vibrations, and relaxed with its cell in r²SCAN (our DFT code). The gap with vibrations is from one snapshot, so its difference from the gap at rest is noisy. A gap is at Γ. It passes over one filled level for every 20 anions, and up to as many empty ones that are spread over fewer than ten atoms. The optical permittivity is from r²SCAN in VASP.", "check_against_measurements": {"summary": "Barriers for holes were compared with 18 photoemission values from three groups, mostly of simple oxides on GaN. A change of insulator within one group's values was 0.63 eV off, against 1.03 eV for predicting no change, but among the metal oxides alone it was hardly better than predicting no change. Barriers for electrons failed the same check (1.6 eV off, no better than no change), and oxynitrides, the interface's own dipole and the other properties are unchecked.", "properties": {"barrier for holes": {"bar": "missed, with an error in a change of 0.63 eV, where 0.5 was allowed and predicting no change gives 1.03", "least_change_taken_as_resolved": "0.65 eV"}}, "failed": {"barrier for electrons": "an error in a change of 1.63 eV, against a bar of 0.50 and 1.60 for predicting no change"}}, "known_limit": "Against 12 measured cases on GaN and SiC, ten of this method's conduction edges were within about 0.8 eV, as often high as low. MgO's was about 3 eV too low, and that of an oxide of Al and Ti 1.5 eV too high. So a change in the barrier for electrons between insulators was no better than predicting none.", "caveats": ["By our own rule, a cell is partly crystallised if its cations' strongest Bragg peak is over half a perfect crystal's. Glassy ones have 0.15 to 0.4 of it, and some lie between.", "The hybrid's gaps of these glasses can miss those of real films by about 2 eV either way. Silica's is 9.9 eV against a measured 8.9 (Afanas'ev and Stesmans, 2000), and MgO's barriers on GaN are 2.3 eV for holes and 0.1 for electrons, against a measured 1.2 and 2.8 (Supardan and colleagues, 2019)."], "quench_ps": 13.8, "partly_crystallised": false, "density_g_cm3": 5.959, "optical_permittivity_zz": 3.141, "gap_ev": {"r2scan": 4.895, "hse06": 6.016, "dielectric_dependent_pbe0": 7.452, "dielectric_dependent_pbe0_with_vibrations": 7.07}, "cations": {"Hf": {"anions_around": 6.095, "median_bond_angstrom": 2.088}, "Si": {"anions_around": 4.071, "median_bond_angstrom": 1.629}}, "largest_force_left_ev_angstrom": 0.031, "structure_from_learned_potential": {"lattice_angstrom": [[11.391, 0.0, 0.0], [0.0, 11.391, 0.0], [0.0, 0.0, 11.391]], "sites_fractional": [["O", 0.4355, 0.3436, 0.5731], ["Hf", 0.9158, 0.1702, 0.8683], ["Si", 0.421, 0.3893, 0.2479], ["O", 0.6315, 0.1316, 0.9568], ["Hf", 0.8681, 0.3628, 0.6531], ["Hf", 0.5987, 0.0656, 0.5263], ["O", 0.0214, 0.6276, 0.9032], ["O", 0.691, 0.5878, 0.2174], ["O", 0.627, 0.9015, 0.8751], ["O", 0.0447, 0.0439, 0.1732], ["O", 0.6618, 0.2274, 0.1677], ["O", 0.7248, 0.5476, 0.8634], ["O", 0.1586, 0.2401, 0.2569], ["Si", 0.6975, 0.0046, 0.9389], ["O", 0.5416, 0.8965, 0.5151], ["Si", 0.1542, 0.3754, 0.1901], ["Hf", 0.802, 0.7182, 0.3007], ["Si", 0.1435, 0.1167, 0.4921], ["Hf", 0.5172, 0.6427, 0.1667], ["Hf", 0.5583, 0.7196, 0.5001], ["O", 0.5289, 0.8363, 0.135], ["O", 0.4914, 0.6978, 0.8075], ["O", 0.8304, 0.7442, 0.9269], ["O", 0.88, 0.6921, 0.1548], ["O", 0.8199, 0.0295, 0.8704], ["Hf", 0.6534, 0.7308, 0.8475], ["Si", 0.4872, 0.4505, 0.6501], ["O", 0.2942, 0.2847, 0.7591], ["O", 0.3484, 0.8811, 0.3365], ["Si", 0.5594, 0.1732, 0.2502], ["O", 0.8992, 0.7937, 0.4361], ["O", 0.0349, 0.8578, 0.8426], ["O", 0.012, 0.7193, 0.6258], ["O", 0.5518, 0.5437, 0.5648], ["O", 0.0547, 0.4202, 0.2919], ["Si", 0.1588, 0.1011, 0.2375], ["O", 0.892, 0.4645, 0.046], ["Hf", 0.174, 0.6978, 0.1181], ["Si", 0.9345, 0.4489, 0.3669], ["O", 0.1831, 0.6946, 0.7439], ["O", 0.6151, 0.6652, 0.0173], ["O", 0.7225, 0.9625, 0.0753], ["O", 0.7236, 0.634, 0.4527], ["Si", 0.2561, 0.418, 0.7474], ["Hf", 0.1173, 0.8718, 0.6811], ["O", 0.3896, 0.7288, 0.5481], ["O", 0.3653, 0.5101, 0.7075], ["O", 0.3053, 0.8815, 0.7002], ["O", 0.561, 0.4142, 0.7643], ["Hf", 0.0583, 0.5687, 0.7315], ["O", 0.7054, 0.8648, 0.2818], ["O", 0.1718, 0.5777, 0.455], ["O", 0.1481, 0.5216, 0.1158], ["O", 0.4396, 0.2482, 0.2232], ["O", 0.1711, 0.837, 0.5102], ["Hf", 0.0439, 0.4455, 0.9712], ["O", 0.1608, 0.4429, 0.6392], ["Hf", 0.365, 0.896, 0.1717], ["Si", 0.9099, 0.0754, 0.5871], ["O", 0.7023, 0.7445, 0.6664], ["O", 0.0311, 0.8077, 0.0499], ["O", 0.5114, 0.4164, 0.3536], ["Hf", 0.7801, 0.5938, 0.0537], ["O", 0.2137, 0.2426, 0.5082], ["O", 0.1228, 0.7543, 0.2659], ["O", 0.1181, 0.3191, 0.063], ["O", 0.73, 0.3747, 0.5505], ["O", 0.0016, 0.1269, 0.4875], ["O", 0.1801, 0.0513, 0.3706], ["O", 0.6035, 0.1679, 0.3835], ["Hf", 0.3395, 0.9135, 0.5057], ["Si", 0.6328, 0.9256, 0.1775], ["Hf", 0.1637, 0.4081, 0.4527], ["O", 0.8359, 0.2273, 0.0103], ["O", 0.5374, 0.0338, 0.2093], ["O", 0.9851, 0.3877, 0.4902], ["O", 0.0625, 0.0957, 0.9153], ["O", 0.768, 0.3227, 0.7921], ["O", 0.936, 0.5904, 0.3848], ["O", 0.4511, 0.4809, 0.145], ["O", 0.918, 0.187, 0.6832], ["O", 0.2453, 0.8555, 0.0382], ["O", 0.3451, 0.7076, 0.1596], ["Hf", 0.1093, 0.9735, 0.0293], ["Hf", 0.6642, 0.4611, 0.417], ["Hf", 0.0757, 0.7189, 0.4253], ["Si", 0.675, 0.415, 0.8493], ["O", 0.5243, 0.6831, 0.3403], ["O", 0.2009, 0.0429, 0.6008], ["O", 0.8912, 0.5419, 0.6554], ["O", 0.1912, 0.4844, 0.8536], ["O", 0.2585, 0.0469, 0.1467], ["O", 0.4059, 0.0764, 0.4927], ["Hf", 0.3721, 0.1909, 0.6258], ["Hf", 0.3514, 0.7135, 0.7157], ["O", 0.775, 0.0602, 0.5494], ["O", 0.2771, 0.4111, 0.2791], ["Hf", 0.8412, 0.6965, 0.5783], ["O", 0.5312, 0.1377, 0.6671], ["Si", 0.6957, 0.2384, 0.0302], ["Si", 0.9711, 0.7631, 0.927], ["O", 0.8083, 0.4069, 0.3279], ["O", 0.9876, 0.3942, 0.8067], ["O", 0.6467, 0.3644, 0.9808], ["O", 0.9698, 0.9606, 0.6405]]}, "structure_after_r2scan": {"lattice_angstrom": [[11.451, -0.069, -0.122], [-0.069, 11.198, 0.238], [-0.122, 0.238, 11.441]], "sites_fractional": [["O", 0.4255, 0.3412, 0.576], ["Hf", 0.9215, 0.1825, 0.8672], ["Si", 0.4198, 0.3877, 0.2465], ["O", 0.6324, 0.136, 0.9534], ["Hf", 0.8602, 0.3635, 0.6438], ["Hf", 0.5928, 0.0692, 0.5297], ["O", 0.02, 0.6215, 0.8981], ["O", 0.6934, 0.5837, 0.2246], ["O", 0.6283, 0.9053, 0.8708], ["O", 0.0429, 0.0351, 0.1937], ["O", 0.6647, 0.2272, 0.165], ["O", 0.7227, 0.5535, 0.8584], ["O", 0.1534, 0.2361, 0.2727], ["Si", 0.7, 0.0101, 0.9324], ["O", 0.5415, 0.8991, 0.5109], ["Si", 0.1551, 0.3732, 0.1987], ["Hf", 0.8058, 0.7243, 0.3002], ["Si", 0.1357, 0.1165, 0.5031], ["Hf", 0.5204, 0.6445, 0.1668], ["Hf", 0.5634, 0.7195, 0.5025], ["O", 0.5332, 0.8361, 0.131], ["O", 0.4929, 0.6977, 0.8038], ["O", 0.8319, 0.742, 0.925], ["O", 0.8715, 0.7047, 0.1509], ["O", 0.8185, 0.0393, 0.8637], ["Hf", 0.6541, 0.7335, 0.8433], ["Si", 0.4815, 0.4483, 0.6491], ["O", 0.2945, 0.2778, 0.7678], ["O", 0.3573, 0.8808, 0.3302], ["Si", 0.5589, 0.1735, 0.2431], ["O", 0.9072, 0.7971, 0.4298], ["O", 0.0279, 0.8491, 0.8248], ["O", 0.0225, 0.7119, 0.6143], ["O", 0.5495, 0.5425, 0.5639], ["O", 0.056, 0.4189, 0.2959], ["Si", 0.1573, 0.0958, 0.2552], ["O", 0.8968, 0.469, 0.0527], ["Hf", 0.1811, 0.6987, 0.1181], ["Si", 0.934, 0.4493, 0.3623], ["O", 0.1864, 0.6955, 0.746], ["O", 0.6168, 0.6639, 0.0175], ["O", 0.7256, 0.9639, 0.0706], ["O", 0.7332, 0.6419, 0.4595], ["Si", 0.2538, 0.4122, 0.753], ["Hf", 0.1181, 0.8714, 0.6751], ["O", 0.3939, 0.7261, 0.5445], ["O", 0.3611, 0.5073, 0.7062], ["O", 0.3121, 0.8825, 0.6875], ["O", 0.556, 0.4124, 0.7653], ["Hf", 0.0612, 0.5687, 0.7314], ["O", 0.7047, 0.8699, 0.2825], ["O", 0.1777, 0.5788, 0.4559], ["O", 0.1504, 0.5213, 0.1195], ["O", 0.4394, 0.2481, 0.2144], ["O", 0.1737, 0.839, 0.5057], ["Hf", 0.0432, 0.4398, 0.9764], ["O", 0.1544, 0.4377, 0.6456], ["Hf", 0.372, 0.9033, 0.1671], ["Si", 0.9029, 0.0715, 0.5853], ["O", 0.702, 0.7502, 0.6629], ["O", 0.0374, 0.8034, 0.04], ["O", 0.5128, 0.4096, 0.3516], ["Hf", 0.7799, 0.5936, 0.0565], ["O", 0.2107, 0.2413, 0.517], ["O", 0.1293, 0.7572, 0.2608], ["O", 0.1211, 0.3147, 0.0742], ["O", 0.728, 0.3806, 0.54], ["O", 0.9953, 0.1271, 0.4861], ["O", 0.1834, 0.0457, 0.3906], ["O", 0.5955, 0.162, 0.3781], ["Hf", 0.3421, 0.9095, 0.4965], ["Si", 0.6357, 0.9284, 0.1718], ["Hf", 0.1606, 0.4077, 0.4599], ["O", 0.8391, 0.2273, 0.0095], ["O", 0.5368, 0.0346, 0.1974], ["O", 0.9822, 0.3923, 0.4916], ["O", 0.0597, 0.0948, 0.9266], ["O", 0.7648, 0.3294, 0.7859], ["O", 0.9402, 0.5934, 0.3703], ["O", 0.4485, 0.4841, 0.143], ["O", 0.9144, 0.1831, 0.6793], ["O", 0.2476, 0.8672, 0.0394], ["O", 0.3507, 0.7117, 0.1597], ["Hf", 0.1069, 0.9782, 0.0478], ["Hf", 0.6633, 0.4752, 0.4016], ["Hf", 0.0794, 0.7197, 0.4203], ["Si", 0.6743, 0.4187, 0.8447], ["O", 0.5351, 0.6689, 0.3443], ["O", 0.1783, 0.047, 0.6231], ["O", 0.8913, 0.5438, 0.6598], ["O", 0.1898, 0.4781, 0.8561], ["O", 0.2534, 0.0497, 0.1617], ["O", 0.3978, 0.0784, 0.5019], ["Hf", 0.3689, 0.1838, 0.6381], ["Hf", 0.3531, 0.7115, 0.7108], ["O", 0.7673, 0.0628, 0.5477], ["O", 0.2796, 0.4072, 0.2814], ["Hf", 0.8468, 0.7122, 0.5817], ["O", 0.53, 0.136, 0.6724], ["Si", 0.7004, 0.2389, 0.0285], ["Si", 0.972, 0.7591, 0.9202], ["O", 0.8075, 0.4063, 0.3258], ["O", 0.9874, 0.3672, 0.824], ["O", 0.6536, 0.3694, 0.9793], ["O", 0.9544, 0.9425, 0.6259]]}, "run_times": ["r²SCAN and HSE06 on the channel's crystal in our DFT code (4 atoms): 11 s on 16 vCPUs (Intel Xeon).", "melt, quench and vibrations of the glass with PET-MAD, 6 runs (105 atoms): 1,187 to 1,259 s each on 4 vCPUs (Intel Xeon).", "r²SCAN relaxation of the glass in our DFT code, 6 runs (105 atoms): 178 to 429 s each on 16 vCPUs (AMD EPYC, Intel Xeon).", "levels of the glass in our DFT code, once with HSE06 and twice with dielectric-dependent PBE0, 6 runs (105 atoms): 356 to 573 s each on 16 vCPUs (AMD EPYC, Intel Xeon).", "melt and quench of the insulator on the channel with PET-MAD, 10 runs (288 atoms): 1,500 to 2,247 s each on 16 vCPUs (AMD EPYC).", "r²SCAN relaxation of the stack in our DFT code, 10 runs (378 atoms): 423 to 1,807 s each on 16 vCPUs (AMD EPYC, Intel Xeon)."]}